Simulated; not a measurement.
{"formula": "Ba2SrIr", "space_group": "Cmcm", "property": "Bader charges", "method": {"name": "r²SCAN+rVV10, with Bader's analysis of the density", "program": "our DFT code", "known_error": "In our tests on over 100 crystals, our DFT code's and VASP's mean charges of an element differed by 0.01 e in the median, and by about 0.3 e at most, in perchlorates, where our DFT code's match a calculation with all the electrons."}, "notes": ["A Bader charge is not an oxidation state: in a salt it's usually smaller, and in an alloy it also counts how the atoms share the space.", "Our own script averages the atoms' charges, and gives any maximum of the density on a bond between two like atoms of a non-metal or metalloid to those atoms.", "The values leave out spin–orbit coupling."], "caution": "Some of these results are doubtful; see the notes after them.", "values": {"mean_charges_e": null}, "structure": {"cell": {"a": 4.306, "b": 14.417, "c": 10.101}, "sites": [["Ba", "8f", 0, 0.1525, 0.0735], ["Sr", "4c", 0, 0.4069, 0.25], ["Ir", "4c", 0, 0.7604, 0.25]], "relaxed_in": "r²SCAN+rVV10", "starting_structure": "a calculated one from the Alexandria database"}, "ground_state": {"method": "r²SCAN+rVV10", "program": "our DFT code", "energy_above_hull_meV_per_atom": 62, "magnetic_order": "ferromagnetic", "kind_of_order_is_decided_in_this_method": false}, "notes_on_the_results": {"notes": ["A run for this analysis departs from the ground state's: a moment differs by 0.19 μB. So one of the two isn't converged, or they are in different states. For that reason its figures, which follow, don't count as the crystal's values.", "Bader charges, in e, as each element's mean: Ba +0.81, Sr +0.64 and Ir −2.26.", "The atoms' regions have mean volumes, in Å³, of: Ba 36.6, Sr 39.0 and Ir 44.6.", "The remaining notes are on the crystal's structure and ground state.", "Another structure of this formula, one from Alexandria in space group Immm, lies 32 meV per atom below the crystal.", "The magnetic order is undecided, since no order with opposed spins was tried. DFT often gives a metal weak moments that the real one lacks, so this one's may not be real."]}, "run_times": {"this_property": ["Our DFT code, r²SCAN+rVV10 single point with Bader charges, 2 runs (8 atoms, 288 k-points, spin-polarised): 23 s to 2.0 min each on 16 vCPUs."]}}